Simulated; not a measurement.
{"formula": "BaCa2BiAs", "space_group": "P4mm", "property": "Bader charges", "method": {"name": "r²SCAN+rVV10, with Bader's analysis of the density", "program": "our DFT code", "known_error": "In our tests on over 100 crystals, our DFT code's and VASP's mean charges of an element differed by 0.01 e in the median, and by about 0.3 e at most, in perchlorates, where our DFT code's match a calculation with all the electrons."}, "notes": ["A Bader charge is not an oxidation state: in a salt it's usually smaller, and in an alloy it also counts how the atoms share the space.", "Our own script averages the atoms' charges, and gives any maximum of the density on a bond between two like atoms of a non-metal or metalloid to those atoms.", "The values leave out spin–orbit coupling.", "The remaining notes are on the crystal's structure and ground state.", "Without spin–orbit coupling, the gap in r²SCAN+rVV10 of a compound of Pb, Bi or Po can be far wider than the real one, as it is in PbTe and Bi₂Te₃.", "With spin–orbit coupling a gap in r²SCAN+rVV10 is usually too narrow, so it needn't be nearer the real one than the gap without."], "values": {"mean_charges_e": {"Ba": 1.34, "Ca": 1.38, "Bi": -2.01, "As": -2.08}, "mean_basin_volumes_Å3": {"Ba": 34.5, "Ca": 17.1, "Bi": 73.7, "As": 57.1}}, "structure": {"cell": {"a": 5.318, "c": 7.054}, "sites": [["Ba", "1a", 0, 0, 0], ["Ca", "2c", 0.5, 0, 0.4284], ["Bi", "1b", 0.5, 0.5, 0.1457], ["As", "1a", 0, 0, 0.5571]], "relaxed_in": "r²SCAN+rVV10", "starting_structure": "a calculated one from the Alexandria database"}, "ground_state": {"method": "r²SCAN+rVV10", "program": "our DFT code", "energy_above_hull_meV_per_atom": 101, "magnetic_order": "none"}, "run_times": {"this_property": ["Our DFT code, r²SCAN+rVV10 single point with Bader charges (5 atoms, 192 k-points): 17 s on 4 vCPUs (AMD EPYC)."]}}